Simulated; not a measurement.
{"series": "XPS shifts: perfect cells of amorphous Ga–Zn oxide (Ga:Zn = 2:1)", "what_changes": "the cell, or the atom", "about": "These values are gathered from the members' own records, and the series may have further members that aren't given here. A pair of members is compared in the methods that have both. The methods disagree on it if two put it in opposite orders, each by more than any stated margin, and it's otherwise too close to tell if one is within that margin. Signs are counted likewise. A percentage is null where the mean size is within the margin. Agreement between methods doesn't show that they're right.", "quantities": [{"quantity": "the binding energy of O 1s less Ga 2p's, less the same in crystalline β-Ga₂O₃, in eV", "methods_and_checks": ["Plane-wave PAW DFT in VASP 6.6.1, with the potentials In_d, Ga_d_GW, Zn, O and H, at 450 eV, in a periodic amorphous cell of about 72 metal atoms, made self-consistent at the one k-point (¼, ¼, ¼). Each run begins with a rough one in PBEsol, which in a charged cell gives a BRMIX warning, as it starts from neutral atoms. Every run is a single point at a structure that r²SCAN relaxed in our DFT code, in a cell that a learned potential had quenched. r²SCAN and LAK are meta-GGAs, and HSE06 is a screened hybrid. A shift is a core electron's binding energy, as XPS sees it, less its element's mean in the perfect cell. An initial-state shift has no hole, and is that of the depth of r²SCAN's 1s level, for the metals too. A shift with the hole comes from the cost in total energy of taking an electron from one atom's O 1s, In 3d, Ga 2p or Zn 2p shell and out of the cell, while the valence electrons relax, without spin, and the atoms and the other core electrons are held. That cost less the 1s level's depth is set against its mean over eight O, or two atoms of that metal, drawn at random from the perfect cell, and the difference is added to the initial-state shift. So a cell's drawn atoms of one element have the same mean shift in every method, and the methods' agreement on the metals is partly by construction. The crystals were relaxed in r²SCAN in VASP, and then run likewise. In, Ga and Zn count as bonded to O within 2.65, 2.35 and 2.5 Å, and to H within 2.45, 2.2 and 2.25, and H to O within 1.3. An initial-state shift can have the wrong sign beside a defect: in our first 450 or so defects, r²SCAN's hole added 0.4 to 1.0 eV at a hydroxyl, and took 0.3 to 1.0 eV from a metal with trapped electrons, 0.2 ± 0.1 from a hydride's metal and 0.1 ± 0.2 from an O beside a vacancy. Beside a charged defect that was alone, with no free carriers, the shifts would be roughly 0.2 eV higher for each positive charge and lower for each negative one, which can be 100% of them, and that isn't added. The few drawn atoms leave the zero of the shifts with a hole unsure by about 0.04 eV, or 8% of a shift of 0.5 eV. In five defects' cells, a cutoff of 600 eV or four k-points moved r²SCAN's shifts by at most 0.01 eV, or 2% of their mean size. Between gases, such shifts were within about 5% of those of PySCF with all electrons, though each metal had only two or three gases. No larger cell was tried, and no second code has repeated a film. Against hydroxyls' measured O 1s shifts in eight crystalline hydroxides and oxyhydroxides, r²SCAN's were 14% (0.16 eV) off on average, mostly too small, which passes our bar of 25%. LAK's and HSE06's were 12% off. In amorphous InGaZnO₄, ZnGa₂O₄ and ZnAl₂O₄, seven separations of O 1s from a metal's line, less the same in that metal's own oxide, were 92% (0.23 eV) off in r²SCAN, which misses that bar, though the sources themselves scatter by 0.1 to 0.3 eV. The shifts of metal–metal bonds in GaSe and InSe had the right sign and were 33% too small, but are too few for a test. No shift at a vacancy or a hydride was checked."], "members": [{"member": "cell 1", "r²SCAN": -0.11, "LAK": -0.07, "HSE06": -0.12}, {"member": "cell 2", "r²SCAN": -0.16, "LAK": -0.14, "HSE06": -0.18}, {"member": "cell 3", "r²SCAN": -0.1, "LAK": -0.07, "HSE06": -0.11}, {"member": "cell 4", "r²SCAN": -0.06, "LAK": -0.03, "HSE06": -0.08}, {"member": "cell 5", "r²SCAN": -0.07, "LAK": -0.03, "HSE06": -0.07}, {"member": "cell 6", "r²SCAN": -0.12, "LAK": -0.1, "HSE06": -0.13}, {"member": "cell 7", "r²SCAN": -0.06, "LAK": -0.01, "HSE06": -0.07}, {"member": "cell 8", "r²SCAN": -0.06, "LAK": -0.02, "HSE06": -0.06}], "agreement": {"margin": 0.05, "all methods": {"on_each_member's_sign": {"agree": 4, "disagree": 0, "too_close_to_tell": 4}, "on_each_pair's_order": {"agree": 7, "disagree": 0, "too_close_to_tell": 21}}, "LAK against r²SCAN": {"on_each_member's_sign": {"agree": 4, "disagree": 0, "too_close_to_tell": 4}, "on_each_pair's_order": {"agree": 8, "disagree": 0, "too_close_to_tell": 20}, "mean_difference": 0.0337, "mean_absolute_difference_as_percent_of_the_mean_size": 36.5, "mean_absolute_difference_in_changes_between_members_as_percent_of_their_mean_size": null}, "HSE06 against r²SCAN": {"on_each_member's_sign": {"agree": 8, "disagree": 0}, "on_each_pair's_order": {"agree": 7, "disagree": 0, "too_close_to_tell": 21}, "mean_difference": -0.01, "mean_absolute_difference_as_percent_of_the_mean_size": 10.8, "mean_absolute_difference_in_changes_between_members_as_percent_of_their_mean_size": null}}}, {"quantity": "the binding energy of O 1s less Zn 2p's, less the same in crystalline ZnO, in eV", "methods_and_checks": ["Plane-wave PAW DFT in VASP 6.6.1, with the potentials In_d, Ga_d_GW, Zn, O and H, at 450 eV, in a periodic amorphous cell of about 72 metal atoms, made self-consistent at the one k-point (¼, ¼, ¼). Each run begins with a rough one in PBEsol, which in a charged cell gives a BRMIX warning, as it starts from neutral atoms. Every run is a single point at a structure that r²SCAN relaxed in our DFT code, in a cell that a learned potential had quenched. r²SCAN and LAK are meta-GGAs, and HSE06 is a screened hybrid. A shift is a core electron's binding energy, as XPS sees it, less its element's mean in the perfect cell. An initial-state shift has no hole, and is that of the depth of r²SCAN's 1s level, for the metals too. A shift with the hole comes from the cost in total energy of taking an electron from one atom's O 1s, In 3d, Ga 2p or Zn 2p shell and out of the cell, while the valence electrons relax, without spin, and the atoms and the other core electrons are held. That cost less the 1s level's depth is set against its mean over eight O, or two atoms of that metal, drawn at random from the perfect cell, and the difference is added to the initial-state shift. So a cell's drawn atoms of one element have the same mean shift in every method, and the methods' agreement on the metals is partly by construction. The crystals were relaxed in r²SCAN in VASP, and then run likewise. In, Ga and Zn count as bonded to O within 2.65, 2.35 and 2.5 Å, and to H within 2.45, 2.2 and 2.25, and H to O within 1.3. An initial-state shift can have the wrong sign beside a defect: in our first 450 or so defects, r²SCAN's hole added 0.4 to 1.0 eV at a hydroxyl, and took 0.3 to 1.0 eV from a metal with trapped electrons, 0.2 ± 0.1 from a hydride's metal and 0.1 ± 0.2 from an O beside a vacancy. Beside a charged defect that was alone, with no free carriers, the shifts would be roughly 0.2 eV higher for each positive charge and lower for each negative one, which can be 100% of them, and that isn't added. The few drawn atoms leave the zero of the shifts with a hole unsure by about 0.04 eV, or 8% of a shift of 0.5 eV. In five defects' cells, a cutoff of 600 eV or four k-points moved r²SCAN's shifts by at most 0.01 eV, or 2% of their mean size. Between gases, such shifts were within about 5% of those of PySCF with all electrons, though each metal had only two or three gases. No larger cell was tried, and no second code has repeated a film. Against hydroxyls' measured O 1s shifts in eight crystalline hydroxides and oxyhydroxides, r²SCAN's were 14% (0.16 eV) off on average, mostly too small, which passes our bar of 25%. LAK's and HSE06's were 12% off. In amorphous InGaZnO₄, ZnGa₂O₄ and ZnAl₂O₄, seven separations of O 1s from a metal's line, less the same in that metal's own oxide, were 92% (0.23 eV) off in r²SCAN, which misses that bar, though the sources themselves scatter by 0.1 to 0.3 eV. The shifts of metal–metal bonds in GaSe and InSe had the right sign and were 33% too small, but are too few for a test. No shift at a vacancy or a hydride was checked."], "members": [{"member": "cell 1", "r²SCAN": -0.08, "LAK": -0.07, "HSE06": -0.06}, {"member": "cell 2", "r²SCAN": -0.02, "LAK": -0.02, "HSE06": 0.01}, {"member": "cell 3", "r²SCAN": -0.12, "LAK": -0.12, "HSE06": -0.08}, {"member": "cell 4", "r²SCAN": -0.13, "LAK": -0.1, "HSE06": -0.1}, {"member": "cell 5", "r²SCAN": -0.11, "LAK": -0.06, "HSE06": -0.08}, {"member": "cell 6", "r²SCAN": 0.0, "LAK": 0.05, "HSE06": 0.04}, {"member": "cell 7", "r²SCAN": 0.09, "LAK": 0.14, "HSE06": 0.12}, {"member": "cell 8", "r²SCAN": -0.04, "LAK": 0.02, "HSE06": 0.0}], "agreement": {"margin": 0.05, "all methods": {"on_each_member's_sign": {"agree": 5, "disagree": 0, "too_close_to_tell": 3}, "on_each_pair's_order": {"agree": 16, "disagree": 0, "too_close_to_tell": 12}}, "LAK against r²SCAN": {"on_each_member's_sign": {"agree": 5, "disagree": 0, "too_close_to_tell": 3}, "on_each_pair's_order": {"agree": 16, "disagree": 0, "too_close_to_tell": 12}, "mean_difference": 0.0312, "mean_absolute_difference_as_percent_of_the_mean_size": 42.4, "mean_absolute_difference_in_changes_between_members_as_percent_of_their_mean_size": 33.1}, "HSE06 against r²SCAN": {"on_each_member's_sign": {"agree": 5, "disagree": 0, "too_close_to_tell": 3}, "on_each_pair's_order": {"agree": 18, "disagree": 0, "too_close_to_tell": 10}, "mean_difference": 0.0325, "mean_absolute_difference_as_percent_of_the_mean_size": 44.1, "mean_absolute_difference_in_changes_between_members_as_percent_of_their_mean_size": 9.0}}}, {"quantity": "the Ga 2p shift of an atom drawn at random, with the hole, in eV", "methods_and_checks": ["Plane-wave PAW DFT in VASP 6.6.1, with the potentials In_d, Ga_d_GW, Zn, O and H, at 450 eV, in a periodic amorphous cell of about 72 metal atoms, made self-consistent at the one k-point (¼, ¼, ¼). Each run begins with a rough one in PBEsol, which in a charged cell gives a BRMIX warning, as it starts from neutral atoms. Every run is a single point at a structure that r²SCAN relaxed in our DFT code, in a cell that a learned potential had quenched. r²SCAN and LAK are meta-GGAs, and HSE06 is a screened hybrid. A shift is a core electron's binding energy, as XPS sees it, less its element's mean in the perfect cell. An initial-state shift has no hole, and is that of the depth of r²SCAN's 1s level, for the metals too. A shift with the hole comes from the cost in total energy of taking an electron from one atom's O 1s, In 3d, Ga 2p or Zn 2p shell and out of the cell, while the valence electrons relax, without spin, and the atoms and the other core electrons are held. That cost less the 1s level's depth is set against its mean over eight O, or two atoms of that metal, drawn at random from the perfect cell, and the difference is added to the initial-state shift. So a cell's drawn atoms of one element have the same mean shift in every method, and the methods' agreement on the metals is partly by construction. The crystals were relaxed in r²SCAN in VASP, and then run likewise. In, Ga and Zn count as bonded to O within 2.65, 2.35 and 2.5 Å, and to H within 2.45, 2.2 and 2.25, and H to O within 1.3. An initial-state shift can have the wrong sign beside a defect: in our first 450 or so defects, r²SCAN's hole added 0.4 to 1.0 eV at a hydroxyl, and took 0.3 to 1.0 eV from a metal with trapped electrons, 0.2 ± 0.1 from a hydride's metal and 0.1 ± 0.2 from an O beside a vacancy. Beside a charged defect that was alone, with no free carriers, the shifts would be roughly 0.2 eV higher for each positive charge and lower for each negative one, which can be 100% of them, and that isn't added. The few drawn atoms leave the zero of the shifts with a hole unsure by about 0.04 eV, or 8% of a shift of 0.5 eV. In five defects' cells, a cutoff of 600 eV or four k-points moved r²SCAN's shifts by at most 0.01 eV, or 2% of their mean size. Between gases, such shifts were within about 5% of those of PySCF with all electrons, though each metal had only two or three gases. No larger cell was tried, and no second code has repeated a film. Against hydroxyls' measured O 1s shifts in eight crystalline hydroxides and oxyhydroxides, r²SCAN's were 14% (0.16 eV) off on average, mostly too small, which passes our bar of 25%. LAK's and HSE06's were 12% off. In amorphous InGaZnO₄, ZnGa₂O₄ and ZnAl₂O₄, seven separations of O 1s from a metal's line, less the same in that metal's own oxide, were 92% (0.23 eV) off in r²SCAN, which misses that bar, though the sources themselves scatter by 0.1 to 0.3 eV. The shifts of metal–metal bonds in GaSe and InSe had the right sign and were 33% too small, but are too few for a test. No shift at a vacancy or a hydride was checked."], "members": [{"member": "cell 1, Ga 26 (4 O)", "r²SCAN": -0.22, "LAK": -0.22, "HSE06": -0.21}, {"member": "cell 1, Ga 35 (4 O)", "r²SCAN": -0.49, "LAK": -0.5, "HSE06": -0.5}, {"member": "cell 2, Ga 20 (4 O)", "r²SCAN": 0.27, "LAK": 0.26, "HSE06": 0.28}, {"member": "cell 2, Ga 24 (4 O)", "r²SCAN": -0.2, "LAK": -0.19, "HSE06": -0.21}, {"member": "cell 3, Ga 16 (4 O)", "r²SCAN": 0.14, "LAK": 0.14, "HSE06": 0.15}, {"member": "cell 3, Ga 44 (4 O)", "r²SCAN": 0.03, "LAK": 0.03, "HSE06": 0.03}, {"member": "cell 4, Ga 46 (4 O)", "r²SCAN": -0.03, "LAK": -0.04, "HSE06": -0.03}, {"member": "cell 4, Ga 6 (4 O)", "r²SCAN": 0.3, "LAK": 0.31, "HSE06": 0.3}, {"member": "cell 5, Ga 12 (4 O)", "r²SCAN": -0.27, "LAK": -0.3, "HSE06": -0.27}, {"member": "cell 5, Ga 6 (5 O)", "r²SCAN": -0.28, "LAK": -0.25, "HSE06": -0.29}, {"member": "cell 6, Ga 46 (4 O)", "r²SCAN": 0.15, "LAK": 0.17, "HSE06": 0.15}, {"member": "cell 6, Ga 5 (4 O)", "r²SCAN": 0.09, "LAK": 0.08, "HSE06": 0.09}, {"member": "cell 7, Ga 1 (4 O)", "r²SCAN": 0.03, "LAK": 0.04, "HSE06": 0.03}, {"member": "cell 7, Ga 44 (4 O)", "r²SCAN": -0.02, "LAK": -0.03, "HSE06": -0.02}, {"member": "cell 8, Ga 0 (5 O)", "r²SCAN": -0.31, "LAK": -0.29, "HSE06": -0.33}, {"member": "cell 8, Ga 45 (4 O)", "r²SCAN": 0.0, "LAK": -0.03, "HSE06": 0.02}], "agreement": {"margin": 0.05, "all methods": {"on_each_member's_sign": {"agree": 11, "disagree": 0, "too_close_to_tell": 5}, "on_each_pair's_order": {"agree": 101, "disagree": 0, "too_close_to_tell": 19}}, "LAK against r²SCAN": {"on_each_member's_sign": {"agree": 11, "disagree": 0, "too_close_to_tell": 5}, "on_each_pair's_order": {"agree": 101, "disagree": 0, "too_close_to_tell": 19}, "mean_difference": -0.000625, "mean_absolute_difference_as_percent_of_the_mean_size": 7.4, "mean_absolute_difference_in_changes_between_members_as_percent_of_their_mean_size": 7.4}, "HSE06 against r²SCAN": {"on_each_member's_sign": {"agree": 11, "disagree": 0, "too_close_to_tell": 5}, "on_each_pair's_order": {"agree": 104, "disagree": 0, "too_close_to_tell": 16}, "mean_difference": 0.0, "mean_absolute_difference_as_percent_of_the_mean_size": 3.5, "mean_absolute_difference_in_changes_between_members_as_percent_of_their_mean_size": 4.0}}}, {"quantity": "the O 1s shift of an atom drawn at random, with the hole, in eV", "methods_and_checks": ["Plane-wave PAW DFT in VASP 6.6.1, with the potentials In_d, Ga_d_GW, Zn, O and H, at 450 eV, in a periodic amorphous cell of about 72 metal atoms, made self-consistent at the one k-point (¼, ¼, ¼). Each run begins with a rough one in PBEsol, which in a charged cell gives a BRMIX warning, as it starts from neutral atoms. Every run is a single point at a structure that r²SCAN relaxed in our DFT code, in a cell that a learned potential had quenched. r²SCAN and LAK are meta-GGAs, and HSE06 is a screened hybrid. A shift is a core electron's binding energy, as XPS sees it, less its element's mean in the perfect cell. An initial-state shift has no hole, and is that of the depth of r²SCAN's 1s level, for the metals too. A shift with the hole comes from the cost in total energy of taking an electron from one atom's O 1s, In 3d, Ga 2p or Zn 2p shell and out of the cell, while the valence electrons relax, without spin, and the atoms and the other core electrons are held. That cost less the 1s level's depth is set against its mean over eight O, or two atoms of that metal, drawn at random from the perfect cell, and the difference is added to the initial-state shift. So a cell's drawn atoms of one element have the same mean shift in every method, and the methods' agreement on the metals is partly by construction. The crystals were relaxed in r²SCAN in VASP, and then run likewise. In, Ga and Zn count as bonded to O within 2.65, 2.35 and 2.5 Å, and to H within 2.45, 2.2 and 2.25, and H to O within 1.3. An initial-state shift can have the wrong sign beside a defect: in our first 450 or so defects, r²SCAN's hole added 0.4 to 1.0 eV at a hydroxyl, and took 0.3 to 1.0 eV from a metal with trapped electrons, 0.2 ± 0.1 from a hydride's metal and 0.1 ± 0.2 from an O beside a vacancy. Beside a charged defect that was alone, with no free carriers, the shifts would be roughly 0.2 eV higher for each positive charge and lower for each negative one, which can be 100% of them, and that isn't added. The few drawn atoms leave the zero of the shifts with a hole unsure by about 0.04 eV, or 8% of a shift of 0.5 eV. In five defects' cells, a cutoff of 600 eV or four k-points moved r²SCAN's shifts by at most 0.01 eV, or 2% of their mean size. Between gases, such shifts were within about 5% of those of PySCF with all electrons, though each metal had only two or three gases. No larger cell was tried, and no second code has repeated a film. Against hydroxyls' measured O 1s shifts in eight crystalline hydroxides and oxyhydroxides, r²SCAN's were 14% (0.16 eV) off on average, mostly too small, which passes our bar of 25%. LAK's and HSE06's were 12% off. In amorphous InGaZnO₄, ZnGa₂O₄ and ZnAl₂O₄, seven separations of O 1s from a metal's line, less the same in that metal's own oxide, were 92% (0.23 eV) off in r²SCAN, which misses that bar, though the sources themselves scatter by 0.1 to 0.3 eV. The shifts of metal–metal bonds in GaSe and InSe had the right sign and were 33% too small, but are too few for a test. No shift at a vacancy or a hydride was checked."], "members": [{"member": "cell 1, O 117 (GaZn3)", "r²SCAN": 0.01, "LAK": -0.01, "HSE06": 0.0}, {"member": "cell 1, O 158 (Ga2Zn)", "r²SCAN": -0.1, "LAK": -0.08, "HSE06": -0.1}, {"member": "cell 1, O 74 (Ga3)", "r²SCAN": 0.33, "LAK": 0.33, "HSE06": 0.35}, {"member": "cell 1, O 87 (Ga2Zn)", "r²SCAN": 0.31, "LAK": 0.31, "HSE06": 0.31}, {"member": "cell 1, O 88 (Ga2Zn)", "r²SCAN": 0.09, "LAK": 0.11, "HSE06": 0.1}, {"member": "cell 1, O 90 (Ga2Zn)", "r²SCAN": -0.77, "LAK": -0.77, "HSE06": -0.79}, {"member": "cell 1, O 91 (Ga2Zn)", "r²SCAN": 0.25, "LAK": 0.23, "HSE06": 0.25}, {"member": "cell 1, O 94 (Ga2Zn2)", "r²SCAN": -0.24, "LAK": -0.25, "HSE06": -0.26}, {"member": "cell 2, O 111 (Ga3)", "r²SCAN": 0.43, "LAK": 0.44, "HSE06": 0.46}, {"member": "cell 2, O 129 (GaZn2)", "r²SCAN": -0.5, "LAK": -0.53, "HSE06": -0.51}, {"member": "cell 2, O 138 (GaZn2)", "r²SCAN": -0.62, "LAK": -0.62, "HSE06": -0.65}, {"member": "cell 2, O 144 (Ga2Zn)", "r²SCAN": -0.34, "LAK": -0.35, "HSE06": -0.36}, {"member": "cell 2, O 161 (Ga2Zn2)", "r²SCAN": 0.54, "LAK": 0.55, "HSE06": 0.58}, {"member": "cell 2, O 83 (Ga2Zn)", "r²SCAN": -0.54, "LAK": -0.54, "HSE06": -0.56}, {"member": "cell 2, O 91 (GaZn2)", "r²SCAN": -0.27, "LAK": -0.26, "HSE06": -0.29}, {"member": "cell 2, O 95 (Ga2Zn)", "r²SCAN": -0.03, "LAK": -0.04, "HSE06": -0.01}, {"member": "cell 3, O 101 (Ga3)", "r²SCAN": 0.72, "LAK": 0.74, "HSE06": 0.75}, {"member": "cell 3, O 111 (Ga2Zn2)", "r²SCAN": -0.73, "LAK": -0.77, "HSE06": -0.76}, {"member": "cell 3, O 115 (Ga3)", "r²SCAN": 0.28, "LAK": 0.28, "HSE06": 0.29}, {"member": "cell 3, O 125 (Ga2Zn)", "r²SCAN": 0.04, "LAK": 0.05, "HSE06": 0.04}, {"member": "cell 3, O 137 (GaZn2)", "r²SCAN": -0.81, "LAK": -0.83, "HSE06": -0.84}, {"member": "cell 3, O 158 (Ga3)", "r²SCAN": 0.44, "LAK": 0.46, "HSE06": 0.46}, {"member": "cell 3, O 167 (Ga3)", "r²SCAN": 0.42, "LAK": 0.43, "HSE06": 0.43}, {"member": "cell 3, O 76 (Ga2Zn)", "r²SCAN": 0.07, "LAK": 0.07, "HSE06": 0.07}, {"member": "cell 4, O 119 (Ga2Zn)", "r²SCAN": 0.24, "LAK": 0.25, "HSE06": 0.25}, {"member": "cell 4, O 132 (Ga2Zn)", "r²SCAN": -0.02, "LAK": -0.02, "HSE06": 0.0}, {"member": "cell 4, O 160 (Ga2Zn)", "r²SCAN": -0.07, "LAK": -0.06, "HSE06": -0.09}, {"member": "cell 4, O 78 (Ga2Zn)", "r²SCAN": -0.24, "LAK": -0.23, "HSE06": -0.25}, {"member": "cell 4, O 88 (Ga2Zn)", "r²SCAN": -0.2, "LAK": -0.21, "HSE06": -0.22}, {"member": "cell 4, O 92 (GaZn3)", "r²SCAN": 0.26, "LAK": 0.23, "HSE06": 0.26}, {"member": "cell 4, O 95 (GaZn3)", "r²SCAN": 0.17, "LAK": 0.16, "HSE06": 0.18}, {"member": "cell 4, O 97 (Ga3)", "r²SCAN": 0.22, "LAK": 0.23, "HSE06": 0.23}, {"member": "cell 5, O 122 (Ga2Zn)", "r²SCAN": 0.17, "LAK": 0.16, "HSE06": 0.18}, {"member": "cell 5, O 130 (Ga2Zn)", "r²SCAN": 0.14, "LAK": 0.14, "HSE06": 0.14}, {"member": "cell 5, O 138 (Ga2Zn)", "r²SCAN": 0.17, "LAK": 0.18, "HSE06": 0.17}, {"member": "cell 5, O 148 (Ga2Zn)", "r²SCAN": 0.07, "LAK": 0.07, "HSE06": 0.06}, {"member": "cell 5, O 75 (Ga2Zn)", "r²SCAN": -0.29, "LAK": -0.3, "HSE06": -0.29}, {"member": "cell 5, O 77 (Ga2Zn)", "r²SCAN": 0.16, "LAK": 0.17, "HSE06": 0.17}, {"member": "cell 5, O 79 (Ga3)", "r²SCAN": -0.11, "LAK": -0.11, "HSE06": -0.11}, {"member": "cell 5, O 82 (Ga2Zn)", "r²SCAN": 0.04, "LAK": 0.05, "HSE06": 0.04}, {"member": "cell 6, O 113 (Ga2Zn)", "r²SCAN": 0.08, "LAK": 0.09, "HSE06": 0.08}, {"member": "cell 6, O 118 (Ga3)", "r²SCAN": 0.72, "LAK": 0.75, "HSE06": 0.75}, {"member": "cell 6, O 119 (Ga3)", "r²SCAN": 0.57, "LAK": 0.6, "HSE06": 0.6}, {"member": "cell 6, O 147 (Ga3)", "r²SCAN": 0.48, "LAK": 0.5, "HSE06": 0.5}, {"member": "cell 6, O 153 (Ga2Zn2)", "r²SCAN": 0.74, "LAK": 0.73, "HSE06": 0.77}, {"member": "cell 6, O 158 (Ga2Zn)", "r²SCAN": 0.22, "LAK": 0.22, "HSE06": 0.22}, {"member": "cell 6, O 85 (GaZn3)", "r²SCAN": -0.29, "LAK": -0.33, "HSE06": -0.31}, {"member": "cell 6, O 92 (Zn3)", "r²SCAN": -1.05, "LAK": -1.07, "HSE06": -1.14}, {"member": "cell 7, O 106 (Ga2Zn)", "r²SCAN": 0.68, "LAK": 0.69, "HSE06": 0.7}, {"member": "cell 7, O 129 (Ga3)", "r²SCAN": 0.59, "LAK": 0.62, "HSE06": 0.63}, {"member": "cell 7, O 144 (Ga3)", "r²SCAN": 0.35, "LAK": 0.36, "HSE06": 0.38}, {"member": "cell 7, O 153 (Ga3)", "r²SCAN": 0.72, "LAK": 0.75, "HSE06": 0.75}, {"member": "cell 7, O 158 (GaZn2)", "r²SCAN": -0.93, "LAK": -0.96, "HSE06": -0.99}, {"member": "cell 7, O 159 (Ga3)", "r²SCAN": -0.05, "LAK": -0.08, "HSE06": -0.05}, {"member": "cell 7, O 89 (Ga3)", "r²SCAN": 0.37, "LAK": 0.38, "HSE06": 0.39}, {"member": "cell 7, O 96 (GaZn2)", "r²SCAN": -0.82, "LAK": -0.84, "HSE06": -0.89}, {"member": "cell 8, O 104 (Ga3)", "r²SCAN": 0.75, "LAK": 0.75, "HSE06": 0.77}, {"member": "cell 8, O 115 (Ga2Zn)", "r²SCAN": 0.19, "LAK": 0.19, "HSE06": 0.2}, {"member": "cell 8, O 118 (Ga2Zn)", "r²SCAN": 0.09, "LAK": 0.11, "HSE06": 0.1}, {"member": "cell 8, O 149 (GaZn2)", "r²SCAN": -0.75, "LAK": -0.76, "HSE06": -0.8}, {"member": "cell 8, O 76 (Ga2Zn)", "r²SCAN": -0.04, "LAK": -0.05, "HSE06": -0.05}, {"member": "cell 8, O 79 (Ga2Zn)", "r²SCAN": 0.13, "LAK": 0.11, "HSE06": 0.13}, {"member": "cell 8, O 84 (Ga2Zn)", "r²SCAN": -0.1, "LAK": -0.09, "HSE06": -0.09}, {"member": "cell 8, O 96 (Ga3)", "r²SCAN": 0.5, "LAK": 0.51, "HSE06": 0.52}], "agreement": {"margin": 0.05, "all methods": {"on_each_member's_sign": {"agree": 57, "disagree": 0, "too_close_to_tell": 7}, "on_each_pair's_order": {"agree": 1842, "disagree": 0, "too_close_to_tell": 174}}, "LAK against r²SCAN": {"on_each_member's_sign": {"agree": 57, "disagree": 0, "too_close_to_tell": 7}, "on_each_pair's_order": {"agree": 1849, "disagree": 0, "too_close_to_tell": 167}, "mean_difference": 0.0, "mean_absolute_difference_as_percent_of_the_mean_size": 3.7, "mean_absolute_difference_in_changes_between_members_as_percent_of_their_mean_size": 3.8}, "HSE06 against r²SCAN": {"on_each_member's_sign": {"agree": 57, "disagree": 0, "too_close_to_tell": 7}, "on_each_pair's_order": {"agree": 1861, "disagree": 0, "too_close_to_tell": 155}, "mean_difference": 0.000156, "mean_absolute_difference_as_percent_of_the_mean_size": 5.1, "mean_absolute_difference_in_changes_between_members_as_percent_of_their_mean_size": 5.3}}}, {"quantity": "the Zn 2p shift of an atom drawn at random, with the hole, in eV", "methods_and_checks": ["Plane-wave PAW DFT in VASP 6.6.1, with the potentials In_d, Ga_d_GW, Zn, O and H, at 450 eV, in a periodic amorphous cell of about 72 metal atoms, made self-consistent at the one k-point (¼, ¼, ¼). Each run begins with a rough one in PBEsol, which in a charged cell gives a BRMIX warning, as it starts from neutral atoms. Every run is a single point at a structure that r²SCAN relaxed in our DFT code, in a cell that a learned potential had quenched. r²SCAN and LAK are meta-GGAs, and HSE06 is a screened hybrid. A shift is a core electron's binding energy, as XPS sees it, less its element's mean in the perfect cell. An initial-state shift has no hole, and is that of the depth of r²SCAN's 1s level, for the metals too. A shift with the hole comes from the cost in total energy of taking an electron from one atom's O 1s, In 3d, Ga 2p or Zn 2p shell and out of the cell, while the valence electrons relax, without spin, and the atoms and the other core electrons are held. That cost less the 1s level's depth is set against its mean over eight O, or two atoms of that metal, drawn at random from the perfect cell, and the difference is added to the initial-state shift. So a cell's drawn atoms of one element have the same mean shift in every method, and the methods' agreement on the metals is partly by construction. The crystals were relaxed in r²SCAN in VASP, and then run likewise. In, Ga and Zn count as bonded to O within 2.65, 2.35 and 2.5 Å, and to H within 2.45, 2.2 and 2.25, and H to O within 1.3. An initial-state shift can have the wrong sign beside a defect: in our first 450 or so defects, r²SCAN's hole added 0.4 to 1.0 eV at a hydroxyl, and took 0.3 to 1.0 eV from a metal with trapped electrons, 0.2 ± 0.1 from a hydride's metal and 0.1 ± 0.2 from an O beside a vacancy. Beside a charged defect that was alone, with no free carriers, the shifts would be roughly 0.2 eV higher for each positive charge and lower for each negative one, which can be 100% of them, and that isn't added. The few drawn atoms leave the zero of the shifts with a hole unsure by about 0.04 eV, or 8% of a shift of 0.5 eV. In five defects' cells, a cutoff of 600 eV or four k-points moved r²SCAN's shifts by at most 0.01 eV, or 2% of their mean size. Between gases, such shifts were within about 5% of those of PySCF with all electrons, though each metal had only two or three gases. No larger cell was tried, and no second code has repeated a film. Against hydroxyls' measured O 1s shifts in eight crystalline hydroxides and oxyhydroxides, r²SCAN's were 14% (0.16 eV) off on average, mostly too small, which passes our bar of 25%. LAK's and HSE06's were 12% off. In amorphous InGaZnO₄, ZnGa₂O₄ and ZnAl₂O₄, seven separations of O 1s from a metal's line, less the same in that metal's own oxide, were 92% (0.23 eV) off in r²SCAN, which misses that bar, though the sources themselves scatter by 0.1 to 0.3 eV. The shifts of metal–metal bonds in GaSe and InSe had the right sign and were 33% too small, but are too few for a test. No shift at a vacancy or a hydride was checked."], "members": [{"member": "cell 1, Zn 51 (5 O)", "r²SCAN": -0.05, "LAK": -0.04, "HSE06": -0.07}, {"member": "cell 1, Zn 68 (4 O)", "r²SCAN": 0.11, "LAK": 0.1, "HSE06": 0.12}, {"member": "cell 2, Zn 59 (4 O)", "r²SCAN": -0.14, "LAK": -0.18, "HSE06": -0.12}, {"member": "cell 2, Zn 66 (5 O)", "r²SCAN": -0.13, "LAK": -0.1, "HSE06": -0.15}, {"member": "cell 3, Zn 65 (6 O)", "r²SCAN": 0.07, "LAK": 0.11, "HSE06": 0.08}, {"member": "cell 3, Zn 67 (4 O)", "r²SCAN": -0.29, "LAK": -0.33, "HSE06": -0.3}, {"member": "cell 4, Zn 53 (4 O)", "r²SCAN": -0.3, "LAK": -0.31, "HSE06": -0.31}, {"member": "cell 4, Zn 54 (4 O)", "r²SCAN": 0.25, "LAK": 0.25, "HSE06": 0.26}, {"member": "cell 5, Zn 59 (4 O)", "r²SCAN": -0.22, "LAK": -0.24, "HSE06": -0.22}, {"member": "cell 5, Zn 68 (4 O)", "r²SCAN": -0.18, "LAK": -0.15, "HSE06": -0.18}, {"member": "cell 6, Zn 54 (4 O)", "r²SCAN": -0.22, "LAK": -0.21, "HSE06": -0.22}, {"member": "cell 6, Zn 57 (4 O)", "r²SCAN": -0.13, "LAK": -0.14, "HSE06": -0.13}, {"member": "cell 7, Zn 49 (4 O)", "r²SCAN": 0.45, "LAK": 0.47, "HSE06": 0.45}, {"member": "cell 7, Zn 69 (4 O)", "r²SCAN": 0.08, "LAK": 0.06, "HSE06": 0.08}, {"member": "cell 8, Zn 57 (4 O)", "r²SCAN": -0.18, "LAK": -0.17, "HSE06": -0.19}, {"member": "cell 8, Zn 69 (4 O)", "r²SCAN": -0.14, "LAK": -0.15, "HSE06": -0.14}], "agreement": {"margin": 0.05, "all methods": {"on_each_member's_sign": {"agree": 15, "disagree": 0, "too_close_to_tell": 1}, "on_each_pair's_order": {"agree": 94, "disagree": 0, "too_close_to_tell": 26}}, "LAK against r²SCAN": {"on_each_member's_sign": {"agree": 15, "disagree": 0, "too_close_to_tell": 1}, "on_each_pair's_order": {"agree": 95, "disagree": 0, "too_close_to_tell": 25}, "mean_difference": -0.000625, "mean_absolute_difference_as_percent_of_the_mean_size": 10.5, "mean_absolute_difference_in_changes_between_members_as_percent_of_their_mean_size": 12.3}, "HSE06 against r²SCAN": {"on_each_member's_sign": {"agree": 15, "disagree": 0, "too_close_to_tell": 1}, "on_each_pair's_order": {"agree": 95, "disagree": 0, "too_close_to_tell": 25}, "mean_difference": -0.00125, "mean_absolute_difference_as_percent_of_the_mean_size": 4.1, "mean_absolute_difference_in_changes_between_members_as_percent_of_their_mean_size": 5.4}}}]}